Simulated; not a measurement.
{"formula": "SrFe(SeO4)2", "space_group": "P-1", "property": "infrared spectrum", "method": {"name": "r²SCAN+U (U = 2.5 eV on Fe), from the harmonic vibrations at Γ and the Born charges, with those charges from Berry phases, and with the electronic permittivity in HSE06", "program": "dft", "known_error": "In our tests of r²SCAN on 200 measured infrared and Raman lines of 41 crystals, half of the frequencies were within 1.6% and nine in ten within 7%, soft ones worst, but no intensity was compared with a measurement; none of those tests was on a magnet."}, "notes": ["In our tests HSE06's electronic permittivity was 5% below the measured one in MnO, and 7 to 25% below PBEsol+U's in four oxides.", "By symmetry, the optical modes are 15Ag, seen in Raman spectra alone; and 18Au, seen in infrared spectra alone.", "Only a few kinds of bond are examined in naming a mode's motion, so it may also stretch others.", "The lines are at their harmonic, transverse frequencies. Stability away from Γ wasn't calculated. Intensities are areas, averaged over directions and for a mole of the formula as it's written. A relative one has the largest as 100, and is null where symmetry forbids the line. Only the main shares of the kinetic energy are given.", "The remaining notes are on the crystal's structure and ground state.", "The crystal's structure is within 0.1 Å of space group R-3.", "In our tests on oxides, the gap in r²SCAN with a U missed measured ones by 0.5 eV on average, and was about as often too wide as too narrow.", "r²SCAN+U can choose the wrong magnetic order, or give one to a crystal that really has none.", "With a U, an order of the d orbitals can distort a crystal far more than it really does."], "caution": "Some of these results are doubtful; see the notes after them.", "structure": {"cell": {"a": 4.957, "b": 4.975, "c": 7.823, "alpha": 90.37, "beta": 108.38, "gamma": 119.61}, "sites": [["Sr", "1a", 0, 0, 0], ["Fe", "1g", 0, 0.5, 0.5], ["Se", "2i", 0.4935, 0.2455, 0.7399], ["O", "2i", 0.1308, 0.2218, 0.6763], ["O", "2i", 0.231, 0.457, 0.3227], ["O", "2i", 0.356, 0.6791, 0.0336], ["O", "2i", 0.4562, 0.9088, 0.6753]], "relaxed_in": "r²SCAN+U (U = 2.5 eV on Fe)", "starting_structure": "a calculated one from the Alexandria database"}, "values": {"infrared_active_lines": 18, "strongest_line_cm-1": 849, "its_intensity_km_per_mol": 973, "total_intensity_km_per_mol": 4961, "highest_polar_longitudinal_frequency_cm-1": 914, "lines": [{"frequency_cm-1": 72, "symmetry": "Au", "relative_intensity": 9, "raman_active": false, "kinetic_energy": "Sr 59%, O 30%"}, {"frequency_cm-1": 80, "symmetry": "Au", "relative_intensity": 9, "raman_active": false, "kinetic_energy": "Sr 63%, O 25%"}, {"frequency_cm-1": 102, "symmetry": "Au", "relative_intensity": 13, "raman_active": false, "kinetic_energy": "Sr 72%, O 17%"}, {"frequency_cm-1": 105, "symmetry": "Ag", "relative_intensity": null, "raman_active": true, "kinetic_energy": "O 50%, Se 50%", "motion": "shifts SeO₄ groups"}, {"frequency_cm-1": 107, "symmetry": "Au", "relative_intensity": 4, "raman_active": false, "kinetic_energy": "O 74%, Sr 20%", "motion": "turns SeO₄ groups"}, {"frequency_cm-1": 112, "symmetry": "Au", "relative_intensity": 5, "raman_active": false, "kinetic_energy": "O 70%, Sr 22%", "motion": "turns SeO₄ groups"}, {"frequency_cm-1": 122, "symmetry": "Ag", "relative_intensity": null, "raman_active": true, "kinetic_energy": "Se 53%, O 47%", "motion": "shifts SeO₄ groups"}, {"frequency_cm-1": 151, "symmetry": "Ag", "relative_intensity": null, "raman_active": true, "kinetic_energy": "Se 65%, O 35%", "motion": "shifts SeO₄ groups"}, {"frequency_cm-1": 180, "symmetry": "Ag", "relative_intensity": null, "raman_active": true, "kinetic_energy": "O 94%", "motion": "turns SeO₄ groups"}, {"frequency_cm-1": 190, "symmetry": "Ag", "relative_intensity": null, "raman_active": true, "kinetic_energy": "O 95%", "motion": "turns SeO₄ groups"}, {"frequency_cm-1": 190, "symmetry": "Au", "relative_intensity": 9, "raman_active": false, "kinetic_energy": "Fe 56%, O 40%"}, {"frequency_cm-1": 203, "symmetry": "Au", "relative_intensity": 19, "raman_active": false, "kinetic_energy": "Fe 68%, O 25%"}, {"frequency_cm-1": 208, "symmetry": "Au", "relative_intensity": 17, "raman_active": false, "kinetic_energy": "Fe 71%, O 20%"}, {"frequency_cm-1": 289, "symmetry": "Ag", "relative_intensity": null, "raman_active": true, "kinetic_energy": "O 97%", "motion": "turns SeO₄ groups"}, {"frequency_cm-1": 294, "symmetry": "Au", "relative_intensity": 1, "raman_active": false, "kinetic_energy": "O 59%, Fe 31%", "motion": "stretches Fe–O"}, {"frequency_cm-1": 335, "symmetry": "Au", "relative_intensity": 6, "raman_active": false, "kinetic_energy": "O 92%", "motion": "bends SeO₄ groups"}, {"frequency_cm-1": 338, "symmetry": "Au", "relative_intensity": 6, "raman_active": false, "kinetic_energy": "O 91%", "motion": "bends SeO₄ groups"}, {"frequency_cm-1": 356, "symmetry": "Ag", "relative_intensity": null, "raman_active": true, "kinetic_energy": "O 97%", "motion": "bends SeO₄ groups"}, {"frequency_cm-1": 365, "symmetry": "Ag", "relative_intensity": null, "raman_active": true, "kinetic_energy": "O 98%", "motion": "bends SeO₄ groups"}, {"frequency_cm-1": 393, "symmetry": "Au", "relative_intensity": 52, "raman_active": false, "kinetic_energy": "O 77%, Se 20%", "motion": "bends SeO₄ groups"}, {"frequency_cm-1": 429, "symmetry": "Ag", "relative_intensity": null, "raman_active": true, "kinetic_energy": "O 82%, Se 18%", "motion": "bends SeO₄ groups"}, {"frequency_cm-1": 433, "symmetry": "Au", "relative_intensity": 39, "raman_active": false, "kinetic_energy": "O 76%, Se 21%", "motion": "bends SeO₄ groups"}, {"frequency_cm-1": 435, "symmetry": "Au", "relative_intensity": 38, "raman_active": false, "kinetic_energy": "O 75%, Se 22%", "motion": "bends SeO₄ groups"}, {"frequency_cm-1": 435, "symmetry": "Ag", "relative_intensity": null, "raman_active": true, "kinetic_energy": "O 83%, Se 17%", "motion": "bends SeO₄ groups"}, {"frequency_cm-1": 436, "symmetry": "Ag", "relative_intensity": null, "raman_active": true, "kinetic_energy": "O 86%", "motion": "bends SeO₄ groups"}, {"frequency_cm-1": 820, "symmetry": "Au", "relative_intensity": 21, "raman_active": false, "kinetic_energy": "O 97%", "motion": "stretches Se–O"}, {"frequency_cm-1": 821, "symmetry": "Ag", "relative_intensity": null, "raman_active": true, "kinetic_energy": "O 84%, Se 16%", "motion": "stretches Se–O"}, {"frequency_cm-1": 828, "symmetry": "Ag", "relative_intensity": null, "raman_active": true, "kinetic_energy": "O 94%", "motion": "stretches Se–O"}, {"frequency_cm-1": 842, "symmetry": "Ag", "relative_intensity": null, "raman_active": true, "kinetic_energy": "O 80%, Se 20%", "motion": "stretches Se–O antisymmetrically"}, {"frequency_cm-1": 843, "symmetry": "Au", "relative_intensity": 93, "raman_active": false, "kinetic_energy": "O 80%, Se 20%", "motion": "stretches Se–O antisymmetrically"}, {"frequency_cm-1": 849, "symmetry": "Au", "relative_intensity": 100, "raman_active": false, "kinetic_energy": "O 80%, Se 20%", "motion": "stretches Se–O antisymmetrically"}, {"frequency_cm-1": 858, "symmetry": "Au", "relative_intensity": 66, "raman_active": false, "kinetic_energy": "O 83%, Se 17%", "motion": "stretches Se–O antisymmetrically"}, {"frequency_cm-1": 893, "symmetry": "Ag", "relative_intensity": null, "raman_active": true, "kinetic_energy": "O 78%, Se 22%", "motion": "stretches Se–O antisymmetrically"}]}, "ground_state": {"method": "r²SCAN+U", "program": "dft", "energy_above_hull_meV_per_atom": 94, "magnetic_order": "ferromagnetic", "kind_of_order_is_decided_in_this_method": false}, "notes_on_the_results": {"notes": ["The second strongest line, at 843 cm⁻¹, is 93% as strong as the strongest, so a small error could make them change places.", "The Born charges, as means over directions and each element's atoms, are 2.56 for Sr, 2.52 for Fe, 3.40 for Se and −1.49 for O. A line's dipole needn't follow from the mean Born charges, since their principal values run from −2.28 to −0.99 for O.", "The remaining notes are on the crystal's structure and ground state.", "The crystal's relaxation began in space group R-3 with 12 atoms in the primitive cell, and didn't keep that symmetry.", "The magnetic order is undecided, since the lowest states are too close to rank with confidence.", "The gap depends on the order: in r²SCAN+U and on the same k-points, another state, with opposed spins and no net moment, has a gap that is 0.07 eV wider."]}, "run_times": {"this_property": ["r²SCAN+U finite-difference Γ-point phonons with their ground state (12 atoms, 108 k-points, spin-polarised): 24 min on 16 vCPUs (Intel Xeon).", "r²SCAN+U single point with Berry-phase polarisation, 37 runs (12 atoms, 144 k-points, spin-polarised): 10 to 92 s each on 16 vCPUs, summing to 19 min.", "HSE06 single point (12 atoms, 32 k-points, spin-polarised): 3.6 min on 16 vCPUs (Intel Xeon).", "HSE06 DFPT permittivity and Born charges with their ground state (12 atoms, 32 k-points, further k-points of its own for the field's response, spin-polarised): 4.9 min on 16 vCPUs (AMD EPYC).", "Together these used 14 vCPU-hours."]}}